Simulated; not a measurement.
{"formula": "Ba", "space_group": "Im-3m", "property": "the elastic constants, and the bulk, shear and Young's moduli", "method": {"name": "small strains, starting from the crystal as relaxed in r²SCAN", "program": "VASP 6.6.1", "run_in": "r²SCAN", "as_run": ["VASP strained the relaxed crystal, in r²SCAN."], "in_general": "The cell is strained slightly along each independent direction, its atoms are relaxed, and the elastic constants are read from the stresses, in the ground state's own method and magnetic order. The moduli are Hill's means for a dense polycrystal at 0 K. They say how a perfect crystal gives at first, and nothing of when it yields or breaks. Our DFT code, VASP or ABINIT gives the forces and stresses, and our own scripts fit the constants to them. Outside our DFT code they also relax the atoms, and they correct VASP's stress for its cutoff."}, "notes": ["VASP strained the relaxed crystal, in r²SCAN."], "structure": {"cell": {"a": 5.071}, "sites": [["Ba", "2a", 0, 0, 0]], "relaxed_in": "r²SCAN", "starting_structure": "a measured one from the Crystallography Open Database"}, "values": {"bulk_modulus_in_GPa": 8, "shear_modulus_in_GPa": 6, "Young's_modulus_in_GPa": 14}, "notes_on_the_results": {"notes": ["Elastic constants in GPa (atoms relaxed under strains of about 2%): C₁₁ = 12.6, C₁₂ = 6.4, C₄₄ = 9.0.", "A polycrystal, by Hill's mean: bulk modulus 8.5 GPa, shear modulus 5.9 GPa, Young's modulus 14.3 GPa, Poisson's ratio 0.22."]}, "run_times": {"this_calculation": ["The learned potential PET-OMat, finite-difference Hessian to precondition DFT's relaxation, 2 runs (1 atom): 1 s each on 4 vCPUs (AMD EPYC).", "VASP, r²SCAN relaxation in a fixed cell for the elastic constants, 2 runs (1 atom, 19×19×19 k-mesh, 1 step): 88 s to 2.2 min each on 16 vCPUs (AMD EPYC).", "Together these used 59 vCPU-minutes."]}}